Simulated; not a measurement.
{"formula": "LaSn3", "space_group": "Pm-3m", "property": "surface energy and work function", "of": {"face": "(1 0 0)", "terminations": ["2 Sn, with LaSn at 2.40 Å beneath it as cut", "LaSn, with 2 Sn at 2.40 Å beneath it as cut"]}, "method": {"name": "r²SCAN on a slab", "program": "dft", "known_error": "In our r²SCAN tests, work functions were 0.2 eV too low on average and up to 0.7 (37 faces of 16 crystals), and five elements' mean surface energies within 21% of measurement; compounds' are untested."}, "notes": ["The surface stress is rough: in our test on one face of a metal, it went from 0.8 to 1.9 N/m with the mesh and the thickness.", "The cut breaks 17.4 La–Sn (3.39 Å) and 17.4 Sn–Sn (3.39 Å) bonds per nm², for the two new faces together.", "The slab's two sides differ, so its energy and stress are their means, and any pair of numbers is in the order of the terminations.", "The slab is bare and stoichiometric. A learned potential (PET-OMat) chose its cut and starting positions, from which r²SCAN relaxed it, with its middle held. A reconstruction may have been missed, and no other thickness was tried.", "The values leave out spin–orbit coupling.", "The remaining notes are on the crystal's structure and ground state.", "r²SCAN puts grey tin, the reference for Sn, about 0.1 eV per atom too far below white tin, the metal (against the real difference in Mehl et al., arXiv:2010.07168). So a metal's formation energy can be about 0.1 eV too high for each Sn atom, as our fit to measured intermetallics also finds, with a wide scatter. That changes its energy above the hull only where elemental Sn is a competing phase."], "structure": {"cell": {"a": 4.801}, "sites": [["La", "1a", 0, 0, 0], ["Sn", "3c", 0, 0.5, 0.5]], "relaxed_in": "r²SCAN", "starting_structure": "a measured one from the Crystallography Open Database", "slab": {"atoms": 12, "thickness_A": 14.4, "surface_cell": {"a": 4.8, "b": 4.8, "gamma": 90.0}}}, "values": {"mean_surface_energy_J_per_m2": 0.7, "work_function_eV": [4.46, 3.27], "mean_tensile_surface_stress_averaged_over_directions_N_per_m": 1.4, "outer_atoms_move_out_from_slab_middle_A": [{"Sn": 0.18}, {"La": -0.2, "Sn": -0.03}]}, "ground_state": {"method": "r²SCAN", "program": "dft", "energy_above_hull_meV_per_atom": 3, "magnetic_order": "none"}, "notes_on_the_results": {"notes": ["Another cut of this face gives 0.67 J/m²."]}, "run_times": {"this_property": ["The learned potential PET-OMat, first guess at the structure, which DFT may not use (4 atoms): 7 s on 4 vCPUs (AMD EPYC).", "The learned potential PET-OMat, screening and relaxations of candidate slabs, 3 runs (at most 112 atoms): from 15 s (1 face) to 42 s (9 faces) on 16 vCPUs (AMD EPYC), summing to 77 s.", "r²SCAN relaxation in a fixed cell, 5 runs (cell with vacuum): from 18 s (12 atoms, 64 k-points, 5 steps) to 91 s (40 atoms, 24 k-points, 5 steps) on 16 vCPUs (AMD EPYC), summing to 4.1 min.", "r²SCAN single point, 4 runs (cell with vacuum): from 18 s (24 atoms, 64 k-points) to 73 s (24 atoms, 72 k-points) on 16 vCPUs (AMD EPYC), summing to 3.2 min.", "r²SCAN single point, 6 runs: from 17 s (4 atoms, 1,536 k-points) to 74 s (8 atoms, 960 k-points) on 4 vCPUs (AMD EPYC), summing to 4.4 min.", "Together these used 2.6 vCPU-hours.", "These runs were for 5 cuts of its faces together."]}}